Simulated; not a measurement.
{"formula": "V5RhIr4", "space_group": "P4/mmm", "property": "magnetic ground state among collinear orders", "method": {"name": "r²SCAN", "program": "dft", "known_error": "On metals of V to Ni other than oxides and halides in our tests, it told rightly whether a magnet has a net moment or is an antiferromagnet in 82 of 96, made strong magnets' net moments 14% too large on average, and gave moments to 13 of 22 that have no magnetic order. Its competing phases and elements may have used any of our builds. Put on one zero, their energies agreed within 0.13 meV per atom in nine of ten, but about one magnetic run in fifty ended in another state."}, "notes": ["The moments are spins alone, and a site's is that within a sphere whose radius is about 0.4 of its atom's shortest bond.", "A label such as V1 counts that element's sites, in the structure's order.", "The polarisation is averaged over about 0.1 eV.", "Moments that are too large can reverse the polarisation's sign, as they do in iron.", "In our tests r²SCAN made most magnetic metals' net moments too large, a few by over half. A weak moment can be several times too large, and even a large one may not be real."], "caution": "Some of these results are doubtful; see the notes after them.", "structure": {"cell": {"a": 2.75, "c": 18.088}, "sites": [["V", "1a", 0, 0, 0], ["V", "2g", 0, 0, 0.2004], ["V", "2g", 0, 0, 0.4], ["Rh", "1d", 0.5, 0.5, 0.5], ["Ir", "2h", 0.5, 0.5, 0.0995], ["Ir", "2h", 0.5, 0.5, 0.3017]], "relaxed_in": "r²SCAN", "starting_structure": "a calculated one from the Alexandria database"}, "values": {"magnetic_order": "ferromagnetic", "kind_of_order_is_decided_in_this_method": false, "net_moment_μB_per_formula_unit": 2.74, "magnetisation_T": 0.23, "site_moments_μB": {"V1": 0.77, "V2": 0.1, "V3": 0.79, "Rh": -0.04}, "spin_polarisation_at_fermi_level_percent": 0, "list_of_orders": [{"order": "parallel spins with other moments on V", "energy_meV_per_magnetic_atom": -2.2}, {"order": "spins opposed in all of the V3–V3 pairs at 3.62 Å and none of the V1–V3 pairs at 7.24 Å", "energy_meV_per_magnetic_atom": -1.2}, {"order": "spins opposed in half of the V2–V3 pairs at 3.61 Å, all of the V3–V3 pairs at 3.62 Å and half of the V1–V3 pairs at 7.24 Å", "energy_meV_per_magnetic_atom": -0.9}, {"order": "parallel spins", "energy_meV_per_magnetic_atom": 0}]}, "ground_state": {"method": "r²SCAN", "program": "dft", "energy_above_hull_meV_per_atom": 49}, "notes_on_the_results": {"notes": ["By their coarse meshes of k-points, the list's energies can be several meV off.", "The magnetic order is undecided, since the lowest states are too close to rank with confidence. One of them has opposed spins and no net moment, and the values are for another.", "This is the lowest state found from 31 collinear starts. The list's distances and energies, per magnetic atom, are from rougher runs with fewer k-points, on the structure relaxed from parallel spins. With the two compared states relaxed and with the full k-points, the best other state lies 0.6 meV per magnetic atom higher. The list leaves out further states, from −0.7 up. The atoms that count as magnetic here are 3/5 of the V.", "Its bands and formation energy have no values with spin–orbit coupling, since the further runs for that didn't find the crystal's magnetic state again.", "The sizes of their spin moments in μB with the coupling, and in brackets without it, are: V 0.04 to 0.82 (0.03 to 0.82), net 2.02 (1.96) per formula unit."]}}